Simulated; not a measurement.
{"formula": "La9Sn3C2", "space_group": "P-3m1", "property": "electric field gradients and quadrupole couplings", "method": {"name": "r²SCAN", "program": "dft", "known_error": "In our tests on 74 crystals, none a known magnet or with a U, 83 quadrupole couplings lay typically 10% from the measured ones, but small ones can be far off, and in four salts with nearly degenerate d orbitals Fe's Mössbauer splittings were mostly 1.6 to 3 times too large."}, "notes": ["The gradients are for atoms at rest. Vzz is the tensor's principal value of largest size. A coupling is the size of eQVzz/h, for the isotope's tabulated quadrupole moment Q (Stone, IAEA, INDC(NDS)-0833, 2021). A site's number counts its element's sites in the structure's order.", "Spin–orbit coupling is left out, which can move the gradients at and beside Sn. In our tests it moved some heavy elements' by next to nothing, and Bi's in Bi₂Se₃ by over half.", "The gradients are those of the magnetic state, whose order, uneven filling of the orbitals or slight distortion can give a site a gradient or an asymmetry that the structure's symmetry forbids. Where it makes a site's atoms differ, the largest is given. An NQR line leaves out the hyperfine field of that order, which would split it.", "The remaining notes are on the crystal's structure and ground state.", "r²SCAN can give a metal moments that are too large, or that the real one lacks, and can choose the wrong order."], "caution": "Some of these results are doubtful; see the notes after them.", "structure": {"cell": {"a": 7.296, "c": 8.92}, "sites": [["La", "3e", 0.5, 0, 0], ["La", "6i", 0.1696, 0.8304, 0.3316], ["Sn", "1a", 0, 0, 0], ["Sn", "2d", "1/3", "2/3", 0.6663], ["C", "2d", "1/3", "2/3", 0.1803]], "relaxed_in": "r²SCAN", "starting_structure": "a calculated one from the Alexandria database"}, "values": {"sites": {"La1": {"Vzz_1e21_V_per_m2": -29.3, "asymmetry": 0.01, "Vzz_axis": "towards a neighbouring C", "isotope": "139La", "quadrupole_coupling_size_MHz": 146, "highest_NQR_line_MHz": 31.3}, "La2": {"Vzz_1e21_V_per_m2": -5.94, "asymmetry": 0.04, "Vzz_axis": "towards a neighbouring C", "isotope": "139La", "quadrupole_coupling_size_MHz": 29.6, "highest_NQR_line_MHz": 6.34}, "Sn1": {"Vzz_1e21_V_per_m2": 0.84, "asymmetry": 0.0}, "Sn2": {"Vzz_1e21_V_per_m2": -0.84, "asymmetry": 0.0}, "C": {"Vzz_1e21_V_per_m2": 0.1, "asymmetry": 0.0}}}, "ground_state": {"method": "r²SCAN", "program": "dft", "energy_above_hull_meV_per_atom": 0, "magnetic_order": "ferromagnetic", "kind_of_order_is_decided_in_this_method": false}, "notes_on_the_results": {"notes": ["At Sn1, Sn2 and C, a coarser mesh of k-points may change the gradient by up to a quarter, or by 0.04 × 10²¹ V/m² where it is small.", "The remaining notes are on the crystal's structure and ground state.", "The magnetic order is undecided, since a rougher run with opposed spins, which are slight within the atomic spheres, ended near or below parallel spins and wasn't followed up."]}, "run_times": {"this_property": ["r²SCAN single point with electric field gradients, 2 runs (14 atoms, spin-polarised): 34 s (288 k-points) and 45 s (525 k-points) on 16 vCPUs (AMD EPYC)."]}}